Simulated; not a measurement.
{"material": "amorphous N₃₄H₃₃Si₃₃ at 2.210 g/cm³", "family": "covalent amorphous films", "design": {"base": "Si", "second": "H", "second_percent": 33, "third": "N", "third_percent": 34, "fourth": null, "fourth_percent": 0, "packing": 86}, "nominal_atomic_percent": {"H": 33.0, "N": 34.0, "Si": 33.0}, "method": "One cell of this glass, which learned potentials quenched from the melt and DFT then relaxed. One cell's values scatter about the glass's. Springs hindered gas molecules from forming while it was hot, and where there is Si they also hinder any O from bonding to C or H. The density is an input. So fast a quench leaves far more dangling bonds than a real film has, and the composition may really crystallise or unmix. VASP then calculated the cells in r²SCAN+rVV10 at one k-point, without spin. A cell counts as relaxed if no force is over 0.15 eV/Å. A learned potential proposes how the ions follow a strain or a field, and directions in which it slides are pinned. That can leave one cell's modulus a fifth too high. The moduli are Voigt's averages, an upper bound. Neighbours are counted within 0.4 Å of the sum of their covalent radii but not across four-membered rings, and their means are over the atoms other than hydrogen. The mean bond length averages each kind of bond's median, and leaves out bonds to hydrogen. The formation energy is from the elements' crystals and molecules, whose runs had their own cutoff and k-meshes, with no correction. The electrons' responses are plain r²SCAN's. The spectrum is of independent electrons on a finer mesh, with the empty bands raised by HSE06's shift. The index is at 633 nm, from ε∞ in a finite field, with that spectrum's dispersion. A defect's absorption can pull a cell's index below √ε∞.", "check_against_measurements": {"summary": "Against measurements on deposited films, at their measured densities, this method's mean error, and its root-mean-square error in a change, were: Young's modulus 15% high and 31% (9 cases, and 4 with no value); index 31% high and 76% (10 cases, and 7 with no value); dielectric constant κ 4% low and 23% (13 cases, and 1 with no value). Over amorphous materials of all sorts, they were 1% high and 2% for 50 bond lengths, and 1% high and 13% for 53 coordination numbers. The index did no better than predicting no change. No formation energy or thermal conductivity was compared.", "properties": {"Young's modulus": {"bar": "missed, with an error in a change of 31%, against a bar of 22% and 143% for predicting no change", "least_change_taken_as_resolved": "37%"}, "dielectric constant κ": {"bar": "missed, with an error in a change of 23%, against a bar of 15% and 40% for predicting no change", "least_change_taken_as_resolved": "27%"}, "mean bond length": {"bar": "missed, with an error in a change of 2.7% among films, against a bar of 2% and 22% for predicting no change", "least_change_taken_as_resolved": "4%"}, "mean coordination number": {"bar": "missed, with an error in a change of 13% (15% among films), against a bar of 10% and 69% for predicting no change", "least_change_taken_as_resolved": "17%"}}, "failed": {"refractive index": "an error in a change of 76%, against a bar of 3.5% and 18% for predicting no change"}}, "atoms_in_the_cell": {"H": 43, "N": 45, "Si": 43}, "density_g_per_cm3": 2.21, "youngs_modulus_gpa": 101.406, "mean_coordination": 3.466, "mean_bond_length_angstrom": 1.743, "formation_energy_ev_per_atom": -0.676, "pressure_gpa": -0.25, "refractive_index": 1.899, "bulk_modulus_gpa": 64.349, "shear_modulus_gpa": 40.977, "electronic_dielectric_constant": 3.491, "hse06_gap_between_levels_at_gamma_ev": 3.322, "failures": ["It gave no ions' response. The learned potential, which proposes the ions' moves, kept sliding into other minima."], "structure_from_the_learned_potential": {"cubic_cell_side_angstrom": 11.223, "positions_angstrom": {"H": [[6.813, 10.709, 3.405], [6.818, 7.375, 0.822], [7.127, 7.6, 4.482], [10.167, 11.052, 0.102], [8.661, 9.509, 3.349], [0.441, 8.962, 9.65], [7.22, 7.733, 8.283], [2.374, 1.064, 9.445], [0.721, 10.066, 7.204], [2.993, 3.074, 8.282], [9.233, 9.456, 5.588], [4.912, 9.778, 9.753], [0.275, 11.104, 9.135], [8.463, 2.859, 0.211], [4.666, 4.383, 9.692], [5.716, 2.237, 1.247], [0.956, 8.585, 1.026], [6.975, 2.151, 3.692], [8.093, 7.514, 6.142], [8.397, 3.223, 6.373], [7.034, 0.878, 8.68], [1.266, 0.112, 0.757], [5.723, 4.203, 0.61], [6.523, 9.865, 0.972], [9.914, 7.064, 5.232], [2.836, 10.093, 8.745], [3.374, 2.153, 0.578], [8.318, 0.312, 1.991], [6.903, 9.4, 5.466], [5.456, 7.882, 8.462], [9.173, 2.469, 3.192], [8.262, 8.013, 10.275], [7.508, 0.792, 11.037], [8.375, 10.316, 9.614], [2.543, 7.546, 10.109], [5.012, 0.862, 10.634], [8.345, 7.441, 2.733], [7.497, 3.571, 8.745], [7.783, 10.157, 7.337], [5.005, 9.998, 7.612], [10.947, 4.002, 3.101], [4.142, 3.75, 1.974], [6.55, 3.667, 2.426]], "N": [[5.877, 6.207, 2.832], [4.403, 8.515, 1.845], [3.085, 5.408, 6.97], [1.152, 6.204, 5.113], [6.455, 5.016, 4.874], [10.024, 0.265, 6.975], [4.444, 11.212, 1.749], [1.616, 7.885, 1.359], [9.676, 8.547, 7.958], [7.477, 2.838, 6.181], [2.243, 10.154, 2.978], [4.571, 6.46, 0.115], [4.616, 9.247, 10.565], [0.413, 4.973, 0.878], [0.978, 7.562, 7.429], [6.938, 5.701, 10.091], [3.532, 4.753, 4.354], [4.617, 9.879, 4.324], [1.756, 2.874, 2.777], [0.277, 4.801, 7.358], [8.828, 0.649, 4.597], [10.104, 4.141, 9.939], [8.771, 5.689, 7.928], [1.884, 3.092, 5.664], [3.44, 1.214, 4.279], [0.644, 0.691, 4.704], [10.873, 6.771, 2.875], [2.907, 9.229, 6.312], [10.715, 10.828, 2.595], [10.331, 2.887, 5.453], [4.934, 7.27, 5.775], [9.521, 1.476, 9.498], [10.864, 6.466, 9.588], [8.691, 4.948, 3.308], [4.59, 7.351, 8.572], [5.945, 5.146, 7.451], [3.436, 0.778, 7.095], [4.698, 3.06, 6.113], [10.9, 2.203, 0.798], [2.289, 5.621, 2.498], [9.17, 6.162, 0.691], [0.659, 2.039, 7.784], [3.046, 7.711, 3.921], [0.443, 8.968, 4.812], [5.99, 0.675, 5.522]], "Si": [[4.625, 1.389, 0.746], [11.12, 7.946, 8.746], [6.024, 6.651, 4.588], [0.424, 3.271, 6.579], [3.023, 4.11, 2.823], [9.036, 10.91, 3.118], [6.173, 10.396, 4.703], [3.705, 11.009, 3.324], [5.21, 7.061, 1.562], [10.287, 1.08, 5.445], [0.715, 10.393, 3.776], [2.543, 6.127, 4.109], [8.052, 0.532, 9.692], [7.285, 5.013, 8.551], [10.31, 5.158, 8.55], [3.56, 10.319, 7.486], [7.366, 1.587, 4.999], [3.909, 8.537, 5.134], [9.192, 9.943, 6.963], [1.846, 1.92, 4.348], [0.483, 3.403, 1.707], [8.451, 7.371, 7.547], [11.157, 7.307, 4.502], [3.992, 7.671, 10.153], [5.046, 9.806, 0.918], [9.699, 3.626, 3.9], [1.231, 8.964, 6.406], [2.769, 8.562, 2.462], [10.451, 5.484, 10.954], [1.413, 6.021, 6.817], [7.855, 6.814, 11.01], [6.924, 4.802, 3.25], [11.088, 0.41, 1.082], [3.313, 4.045, 5.874], [6.168, 3.97, 6.175], [9.27, 6.35, 2.431], [0.966, 6.35, 1.812], [10.745, 0.908, 8.404], [4.423, 1.392, 5.78], [5.431, 5.096, 10.719], [2.383, 1.743, 8.136], [4.6, 6.286, 7.234], [9.729, 2.664, 10.705]]}}, "structure_relaxed_by_dft": {"cubic_cell_side_angstrom": 11.223, "positions_angstrom": {"H": [[6.902, 10.686, 3.449], [6.972, 7.311, 0.801], [6.98, 7.66, 4.203], [10.171, 11.002, 0.137], [8.714, 9.595, 3.45], [0.407, 8.967, 9.583], [7.22, 7.663, 8.108], [2.711, 0.935, 9.578], [0.803, 10.057, 7.263], [3.215, 3.015, 8.425], [9.196, 9.466, 5.554], [5.523, 9.616, 9.905], [0.339, 10.991, 9.285], [8.436, 2.835, 0.142], [4.839, 4.218, 9.657], [5.701, 2.151, 1.203], [0.509, 8.598, 1.303], [6.915, 2.041, 3.607], [8.121, 7.333, 5.998], [8.467, 3.161, 6.312], [7.109, 0.827, 8.671], [1.276, 0.101, 0.747], [5.719, 4.23, 0.656], [6.476, 9.404, 1.528], [9.89, 7.152, 5.305], [3.074, 10.05, 8.793], [3.371, 1.974, 0.562], [8.313, 0.379, 2.059], [6.872, 9.368, 5.508], [5.526, 7.874, 8.418], [8.622, 3.165, 3.83], [8.141, 8.044, 10.039], [7.598, 0.641, 11.027], [8.527, 10.268, 9.536], [2.631, 7.896, 10.14], [5.06, 0.76, 10.576], [8.569, 7.953, 2.427], [7.462, 3.516, 8.716], [7.803, 10.083, 7.35], [5.158, 9.949, 7.499], [10.408, 3.705, 2.885], [4.064, 3.679, 1.938], [6.367, 3.589, 2.398]], "N": [[5.497, 6.185, 2.733], [4.001, 8.368, 1.66], [3.131, 5.424, 6.929], [1.145, 6.214, 5.089], [6.445, 5.044, 4.707], [10.131, 0.104, 7.09], [4.494, 11.081, 1.73], [1.326, 8.002, 1.421], [9.697, 8.417, 7.849], [7.488, 2.881, 6.131], [2.2, 10.264, 3.004], [4.428, 6.338, 11.22], [4.98, 9.139, 10.617], [0.408, 4.983, 0.947], [1.036, 7.549, 7.38], [6.945, 5.686, 10.052], [3.42, 4.757, 4.325], [4.656, 9.86, 4.237], [1.618, 3.018, 2.884], [0.414, 4.744, 7.441], [8.887, 0.73, 4.649], [10.166, 4.138, 9.963], [8.812, 5.625, 7.931], [1.931, 3.037, 5.779], [3.438, 1.235, 4.271], [0.643, 0.716, 4.777], [10.817, 6.733, 2.918], [2.968, 9.281, 6.312], [10.729, 10.882, 2.617], [10.339, 2.699, 6.047], [4.903, 7.272, 5.691], [9.598, 1.444, 9.503], [10.963, 6.431, 9.514], [8.34, 5.341, 2.838], [4.643, 7.364, 8.529], [6.015, 5.191, 7.346], [3.572, 0.772, 7.133], [4.741, 3.103, 6.03], [10.889, 2.187, 0.79], [2.541, 5.83, 2.323], [9.318, 6.413, 0.49], [0.892, 1.935, 8.053], [2.939, 7.809, 3.932], [0.456, 9.003, 4.822], [6.012, 0.68, 5.496]], "Si": [[4.653, 1.241, 0.696], [11.148, 7.91, 8.685], [5.925, 6.661, 4.435], [0.512, 3.123, 6.811], [2.965, 4.118, 2.796], [9.066, 10.997, 3.183], [6.2, 10.393, 4.713], [3.721, 11.029, 3.307], [4.288, 6.682, 1.661], [10.295, 1.099, 5.637], [0.689, 10.473, 3.834], [2.544, 6.198, 4.125], [8.156, 0.477, 9.662], [7.303, 4.968, 8.522], [10.368, 5.108, 8.534], [3.715, 10.308, 7.492], [7.398, 1.639, 4.942], [3.907, 8.58, 5.099], [9.219, 9.872, 6.966], [1.815, 1.956, 4.418], [0.251, 3.425, 1.842], [8.471, 7.257, 7.427], [11.114, 7.318, 4.534], [4.087, 7.709, 10.134], [5.081, 9.556, 1.067], [9.298, 4.478, 4.161], [1.289, 8.984, 6.406], [2.537, 8.675, 2.463], [10.542, 5.526, 10.917], [1.437, 5.983, 6.802], [7.844, 6.897, 10.912], [6.703, 4.878, 2.987], [11.098, 0.428, 1.079], [3.318, 4.036, 5.874], [6.222, 4.022, 6.054], [9.203, 6.646, 2.206], [0.914, 6.38, 1.836], [10.879, 0.812, 8.495], [4.472, 1.42, 5.768], [5.464, 5.064, 10.697], [2.597, 1.675, 8.306], [4.647, 6.302, 7.184], [9.75, 2.652, 10.7]]}}, "run_times": ["melt and quenches on learned NEPs in LAMMPS, and an anneal on PET-MAD-S 1.6, 6 runs (129 to 131 atoms): 5,701 to 7,152 s each on 4 vCPUs (AMD EPYC).", "r²SCAN+rVV10 relaxation in VASP, 6 runs (129 to 131 atoms): 1,120 to 1,937 s each on 16 vCPUs (AMD EPYC).", "r²SCAN response to a field in VASP, 4 runs (129 to 131 atoms): 1,012 to 2,135 s each on 16 vCPUs (AMD EPYC).", "r²SCAN+rVV10 force constants in VASP, 3 runs (129 to 131 atoms): 643 to 1,249 s each on 16 vCPUs (AMD EPYC, Intel Xeon).", "r²SCAN+rVV10 elastic constants in VASP, 6 runs (129 to 131 atoms): 1,106 to 1,511 s each on 16 vCPUs (AMD EPYC).", "HSE06 levels in VASP, 4 runs (129 to 131 atoms): 97 to 163 s each on 16 vCPUs (AMD EPYC, Intel Xeon).", "r²SCAN optical spectrum in VASP, 4 runs (129 to 131 atoms): 473 to 687 s each on 16 vCPUs (AMD EPYC).", "r²SCAN+rVV10 force constants in VASP, with no result: 465 s on 16 vCPUs (AMD EPYC)."]}